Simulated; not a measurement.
{"formula": "Ca2Pd3O8", "space_group": "R-3m", "property": "Seebeck coefficient against doping and temperature", "of": {"carriers": "holes"}, "method": {"name": "Boltzmann equation at a constant relaxation time, on r²SCAN's bands with spin–orbit coupling", "program": "The DFT code and BoltzTraP2 26.3.1", "known_error": "In our only tests with gaps over 1 eV in r²SCAN, on three oxides and TiCoSb, whose gaps reach 2.2 eV, it fell short of all 14 measured coefficients, typically by a third."}, "notes": ["BoltzTraP2 interpolated the bands from 120 k-points that symmetry leaves distinct, and misses further points near the edges by about 1 meV.", "Each mass is that of one parabolic band with as many holes and the same conductivity or Seebeck coefficient. Those are of the holes alone, and count the undoped crystal's own among them.", "The values without an axis are for grains of all orientations side by side.", "While one sign of carrier conducts, the coefficient depends on how the relaxation time changes with energy, and not on its length. The second set of values has scattering in proportion to the density of states, which in doped crystals missed measurements by more, nearly always falling short, and sometimes had the wrong sign.", "Doping only moves the Fermi level in the static crystal's bands, which is crude at 10²¹ per cm³. Phonon drag and polarons are left out, and whether the crystal can be so doped or so heated isn't calculated.", "The remaining notes are on the crystal's structure and ground state.", "In our tests on compounds of Rh, Ir, Pd, Pt or Au with oxygen or a halogen, the gap in r²SCAN was typically 30 to 50% narrower than HSE06's, which may itself be too wide."], "caution": "Some of these results are doubtful; see the notes after them.", "values": {"net_doping_per_cm3": [1e+18, 1e+19, 1e+20, 1e+21], "seebeck_coefficient_microvolt_per_K": {"300 K": [709, 511, 316, 144], "600 K": [795, 597, 400, 206], "900 K": [-140, 603, 450, 255]}, "seebeck_coefficient_with_scattering_by_density_of_states_microvolt_per_K": {"300 K": [632, 434, 240, 68], "600 K": [742, 545, 348, 164], "900 K": [-278, 558, 421, 234]}, "seebeck_coefficient_by_axis_microvolt_per_K": {"a": {"300 K": [730, 532, 338, 171], "600 K": [819, 622, 424, 229], "900 K": [-131, 624, 471, 276]}, "c": {"300 K": [693, 494, 298, 118], "600 K": [767, 569, 371, 175], "900 K": [-152, 572, 417, 222]}}, "conductivity_over_relaxation_time_1e18_per_ohm_m_s": {"300 K": [0.0052, 0.052, 0.51, 4.3], "600 K": [0.0033, 0.033, 0.32, 2.9], "900 K": [0.0084, 0.026, 0.25, 2.4]}, "conductivity_over_relaxation_time_by_axis_1e18_per_ohm_m_s": {"a": {"300 K": [0.0035, 0.035, 0.34, 3.2], "600 K": [0.0027, 0.027, 0.26, 2.5], "900 K": [0.0076, 0.024, 0.23, 2.2]}, "c": {"300 K": [0.0087, 0.087, 0.85, 6.6], "600 K": [0.0045, 0.045, 0.44, 3.8], "900 K": [0.01, 0.031, 0.3, 2.7]}}, "undoped_seebeck_coefficient_microvolt_per_K": {"600 K": -707, "900 K": -496}, "undoped_seebeck_coefficient_with_scattering_by_density_of_states_microvolt_per_K": {"600 K": -777, "900 K": -568}, "undoped_seebeck_coefficient_by_axis_microvolt_per_K": {"a": {"600 K": -744, "900 K": -493}, "c": {"600 K": -653, "900 K": -501}}, "undoped_conductivity_over_relaxation_time_1e18_per_ohm_m_s": {"600 K": 0.00014, "900 K": 0.011}, "undoped_conductivity_over_relaxation_time_by_axis_1e18_per_ohm_m_s": {"a": {"600 K": 0.00012, "900 K": 0.0097}, "c": {"600 K": 0.00017, "900 K": 0.013}}, "undoped_carriers_of_each_sign_per_cm3": {"600 K": 8400000000000000.0, "900 K": 7.9e+17}, "fermi_level_below_the_valence_band_top_eV": {"300 K": [-0.15, -0.09, -0.03, 0.05], "600 K": [-0.37, -0.25, -0.13, 0.0], "900 K": [-0.58, -0.43, -0.25, -0.06]}, "conductivity_mass_in_electron_masses": {"300 K": [5.4, 5.4, 5.5, 6.5], "600 K": [8.6, 8.6, 8.7, 9.6], "900 K": [11, 11, 11, 12]}, "seebeck_mass_in_electron_masses": {"300 K": [5.3, 5.3, 5.4, 5.8], "600 K": [5.2, 5.2, 5.2, 5.1], "900 K": [5.1, 5.1, 5.1, 5.1]}, "highest_power_factor_over_relaxation_time_1e10_W_per_m_K2_s": {"300 K": 9.0, "600 K": 12, "900 K": 15}, "doping_at_that_power_factor_per_cm3": {"300 K": 9e+20, "600 K": 1e+21, "900 K": 1e+21}, "seebeck_coefficient_at_that_power_factor_microvolt_per_K": {"300 K": 154, "600 K": 206, "900 K": 255}, "gap_of_these_bands_eV": 1.22}, "structure": {"cell": {"a": 6.118, "c": 15.475}, "sites": [["Ca", "6c", 0, 0, 0.3531], ["Pd", "9d", 0.5, 0, 0.5], ["O", "6c", 0, 0, 0.103], ["O", "18h", 0.1499, 0.8501, 0.2375]], "relaxed_in": "r²SCAN", "starting_structure": "a guess, made by putting other elements into another crystal's structure, and relaxing or resizing it with learned potentials"}, "ground_state": {"method": "r²SCAN", "program": "dft", "energy_above_hull_meV_per_atom": 0, "magnetic_order": "none"}, "notes_on_the_results": {"notes": ["The undoped crystal's own electrons and holes change the coefficient by 10 μV/K or more up to 10¹⁹ per cm³ at 900 K, and the second set's often at heavier doping and lower temperature too. Those values, of which some even have their sign reversed, hang on the gap, and on giving electrons and holes the same relaxation time. r²SCAN usually makes a gap too narrow. HSE06 gives these bands a gap of 2.78 eV.", "The holes are so heavy that they may hop rather than move in bands, which the calculation assumes.", "The bands have a gap of 1.22 eV, against a gap of 1.21 eV without spin–orbit coupling.", "Within 0.3 eV of their top, the valence bands have maxima at Γ (one valley), at the zone-boundary point k = (0, 0, 1.5) (one valley, shared by 2 bands, 0.19 eV lower), at a point near k = (0, 0, 1.17) (2 valleys, 0.27 eV lower) and at a point near k = (0.38, 0.25, 0.5) (2 valleys, 0.29 eV lower). Here k is in the reciprocal axes of the conventional cell. Valleys with a barrier of under 15 meV between them count as one.", "The undoped values hang on the gap, and the coefficient above all on the assumption that electrons and holes have the same relaxation time. At 600 K they hold only for a perfect crystal, since a real one's defects can outnumber so few carriers. At 600 K the coefficient can be tens of μV/K off, since the sums count no state over 18 kT from the Fermi level. At 300 K the gap is too wide for the sums to give them.", "The highest power factor is sought among the dopings of 10¹⁷ to 10²¹ per cm³ that give the coefficient the carriers' own sign, and leave the Fermi level within 0.5 eV of the gap. At 600 and 900 K it is still rising at one of those limits.", "The remaining notes are on the crystal's structure and ground state.", "Learned potentials relaxed some other structures of this formula and put them higher, and DFT didn't calculate them, so one may still be lower."]}, "run_times": {"this_property": ["r²SCAN+SOC single point with band energies, 3 runs (13 atoms, 4×4×4 k-mesh): from 7 s (bands at 10 k-points) to 27 s (bands at 114 k-points) on 16 vCPUs (AMD EPYC), summing to 47 s.", "BoltzTraP2, band interpolation and Boltzmann transport (13 atoms, 12 bands, 120 irreducible k-points): 5 s on 4 vCPUs (Intel Xeon).", "BoltzTraP2, band interpolation and search for valleys (13 atoms, 12 bands, 120 irreducible k-points): 3 s on 4 vCPUs (Intel Xeon).", "Together these used 13 vCPU-minutes."]}}